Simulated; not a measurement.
{"formula": "Tl2PbHgO2", "space_group": "P2_1/m", "property": "refractive index and optical absorption", "method": {"name": "r²SCAN+rVV10 by independent particles, moved to HSE06's gap, without excitons, local fields, phonons or spin–orbit coupling", "program": "dft", "known_error": "In our tests on 54 crystals with direct gaps over 1.2 eV, it missed the refractive index measured below the gap by 3% on average, while Abbe numbers were about a quarter too high, and absorption near the edge was often only half the measured."}, "notes": ["If p, d or f levels of Tl, Pb and Hg form a band edge, spin–orbit coupling mixes them, which can brighten a weak or forbidden transition, though not one that parity forbids, and can shrink the spread between polarisations.", "Coordinates of k are in the reciprocal axes of the conventional cell."], "caution": "Some of these results are doubtful; see the notes after them.", "values": {"refractive_index_at_long_wavelengths": 3.0, "electronic_permittivity": 9.01, "refractive_index_at_589_nm": 3.53, "refractive_index_at_589_nm_by_polarisation": {"nearly perpendicular to the bc plane": 3.39, "along b": 3.49, "at 5° from c": 3.74}, "birefringence_at_long_wavelengths": 0.394, "birefringence_at_589_nm": 0.346, "abbe_number": null, "onset_of_direct_absorption_at_1_per_μm_eV": 1.25, "onset_above_band_gap_eV": 0.75, "onset_of_direct_absorption_at_10_per_μm_eV": 1.9, "direct_absorption_at_589_nm_per_μm": 11, "efficiency_of_an_ideal_solar_cell_0.5_μm_thick_by_direct_absorption_percent": 8.3}, "structure": {"cell": {"a": 7.239, "b": 5.84, "c": 7.11, "beta": 108.42}, "sites": [["Tl", "2e", 0.0709, 0.25, 0.3994], ["Tl", "2e", 0.8222, 0.25, 0.895], ["Pb", "2e", 0.5615, 0.25, 0.371], ["Hg", "2e", 0.312, 0.25, 0.8724], ["O", "4f", 0.3114, 0.5025, 0.3637]], "relaxed_in": "r²SCAN+rVV10", "starting_structure": "a calculated one from the Alexandria database"}, "ground_state": {"method": "r²SCAN+rVV10", "program": "dft", "energy_above_hull_meV_per_atom": 48, "magnetic_order": "none"}, "notes_on_the_results": {"notes": ["Every transition is moved up by 0.21 eV, which makes the least direct gap 0.68 eV, as in HSE06. The band gap in HSE06 is 0.50 eV, and without phonons nothing is absorbed between the two.", "The transition across r²SCAN+rVV10's least direct gap, at the zone-boundary point k = (0, 0, 0.5), is forbidden or nearly so: its Kane energy 2|p|²/m is under 0.01 eV. The first transition at that point whose mean Kane energy is 1 eV or more lies 1.11 eV higher.", "Direct absorption that is under 1 per μm, but can still matter in a thick piece, begins at the least direct gap of 0.68 eV.", "Some polarisation reaches 1 per μm at 1.19 eV, and at 1.80 eV all of them do, a spread of 0.61 eV. The first polarisation lies nearly perpendicular to the bc plane and the last at 26° from c, 70° apart.", "Up to 8 eV, the mean ε₂, smoothed by 0.1 eV, has a peak of 12 at 3.5 eV.", "Light of 589 nm lies above the direct gap, so the index there is the real part of a complex one, which we haven't tested and which can change fast with the wavelength. The mean index rises by 0.0948 from 656 to 486 nm, for an Abbe number of 26.7, which doesn't count, since the crystal absorbs at or near those wavelengths.", "Sunlight (AM1.5G) offers 66.7 mA/cm² above the band gap of 0.50 eV, of which a film 500 nm thick on a mirror, with no reflection at its front, absorbs 39.5 by direct transitions. With only the radiative loss of a perfect absorber with that gap, a film's efficiency would be 8.3%.", "Where absorption is strong near so narrow a direct gap, a small error in that gap changes the index greatly, even at long wavelengths. So the index, the permittivity and any birefringence may be far off.", "Spin–orbit coupling, which is left out, narrows the least direct gap by 0.08 eV, and may move the onsets by as much.", "The onsets share the error of HSE06's gap. In our tests on 27 semiconductors to which it gave under 1 eV, HSE06 missed the measured gap by 0.2 eV on average.", "The remaining notes are on the crystal's structure and ground state.", "The crystal's strongest bonds, judged by their lengths, formed chains before its relaxation, and now form a three-dimensional network.", "In r²SCAN+rVV10, a gap as narrow as this crystal's is often half the real one, or less."]}, "run_times": {"this_property": ["HSE06 single point with band energies (12 atoms, 75 k-points, bands at 5 k-points): 43 s on 16 vCPUs (Intel Xeon).", "r²SCAN+rVV10 single point with independent-particle optics (12 atoms, 120 k-points, 60-point k-mesh for the optics, 125 bands, k·p interpolation between the k-points): 38 s on 16 vCPUs (Intel Xeon).", "r²SCAN+rVV10 single point with independent-particle optics (12 atoms, 120 k-points, 1 k-point for the optics, 16 empty bands): 20 s on 16 vCPUs (Intel Xeon).", "Together these used 27 vCPU-minutes."]}}